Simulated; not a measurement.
{"formula": "CoHf2N2", "space_group": "I4/mmm", "property": "relaxed structure and formation energy", "method": {"name": "r²SCAN", "program": "dft", "known_error": "On magnetic metals in our tests, it missed measured formation enthalpies by 0.08 eV per atom and volumes by 2% on average. Its competing phases and elements may have used any of our builds. Put on one zero, their energies agreed within 0.13 meV per atom in nine of ten, but about one magnetic run in fifty ended in another state."}, "notes": ["A learned potential took the relaxation's first steps, and DFT finished it. No distortion of lower symmetry was looked for, except any that an order of spins or orbitals brings, so the crystal may be unstable against one.", "The values with spin–orbit coupling rest on a further run, with no atom moved and the spins started along c. All the others leave it out.", "The hull is built from a list of measured and predicted phases of these elements, in the same method. Most of those were relaxed by a learned potential and then loosely by DFT, which in a few left the potential's cell as it was.", "In our tests the cohesive energies of 22 transition metals missed by 0.4 eV per atom on average, and a compound carries its elements' errors in proportion.", "The states at the Fermi level are averaged over about 0.1 eV.", "Our list of phases has no other structure of this formula, so none was compared.", "r²SCAN can give a metal moments that are too large, or that the real one lacks, and can choose the wrong order."], "values": {"formation_energy_eV_per_atom": -1.555, "energy_above_hull_meV_per_atom": 0, "cohesive_energy_eV_per_atom": 6.96, "band_gap_eV": 0.0, "states_at_fermi_level_per_eV_per_atom": 0.18, "unenhanced_sommerfeld_coefficient_mJ_per_K2_per_mol_of_atoms": 0.43, "density_g_per_cm3": 12.64, "volume_Å3_per_atom": 11.66, "magnetic_order": "ferromagnetic", "kind_of_order_is_decided_in_this_method": true, "net_moment_μB_per_formula_unit": 0.79, "formation_energy_with_spin_orbit_eV_per_atom": -1.552, "band_gap_with_spin_orbit_eV": 0.0, "states_at_fermi_level_with_spin_orbit_per_eV_per_atom": 0.18, "dimensions_of_bonding": 3, "is_polar": false, "nearest_neighbours_Å": {"Co–N": 1.96, "Hf–N": 2.24}, "neighbours": {"Co": "2 N at 1.96 Å (180° apart) and 8 Hf at 2.80 Å", "Hf": "5 N at 2.24 Å, 4 Co at 2.80 Å and 9 Hf (4 at 3.14, 4 at 3.35 and 1 at 3.40 Å)", "N": "1 Co at 1.96 Å and 5 Hf at 2.24 Å"}, "shortest_distances_of_other_pairs_Å": {"Co–Co": 3.14}, "lowest_mixture_of_other_formulas": [{"formula": "HfN", "space_group": "P6_3/mmc", "share_of_atoms": 0.8, "formation_energy_eV_per_atom": -1.918, "structure_is_from": "OQMD"}, {"formula": "Co", "share_of_atoms": 0.2}], "energy_above_that_mixture_meV_per_atom": -21}, "structure": {"cell": {"a": 3.141, "c": 11.817}, "sites": [["Co", "2a", 0, 0, 0], ["Hf", "4e", 0, 0, 0.3559], ["N", "4e", 0, 0, 0.1662]], "relaxed_in": "r²SCAN", "before_relaxation": {"source": "a calculated one, made by putting other elements into a structure from the Materials Project or the Crystallography Open Database and relaxing it with the learned potential PET-OMat", "space_group": "I4/mmm", "cell": {"a": 3.15, "c": 11.79}, "sites": [["Co", "2a", 0, 0, 0], ["Hf", "4e", 0, 0, 0.3542], ["N", "4e", 0, 0, 0.1665]]}}, "notes_on_the_results": {"notes": ["Through its 5 N, Hf shares edges with 8 Hf, and corners with 4 Hf (Hf–N–Hf 167°). That count leaves out Co.", "The formation energy is relative to ferromagnetic fcc Co (lower in r²SCAN than its usual form), hcp Hf and N₂ molecules.", "The HfN in the mixture lies 39 meV per atom below a measured form, which is in space group Fm-3m (COD 1539063).", "The relaxed crystal is itself among the listed phases, one from our own calculations.", "Its electrons could fill whole bands, but these overlap the next by at least 1.82 eV."]}, "run_times": {"relaxation_and_ground_state": ["r²SCAN single point, 13 runs: from 6 s (5 atoms, 144 k-points, spin-polarised) to 34 s (20 atoms, 128 k-points, spin-polarised, light settings) on 4 vCPUs (AMD EPYC), summing to 3.2 min.", "r²SCAN single point, 5 runs (spin-polarised): from 10 s (10 atoms, 288 k-points, light settings) to 28 s (20 atoms, 512 k-points) on 16 vCPUs (AMD EPYC), summing to 79 s.", "r²SCAN relaxation (5 atoms, 800 k-points, spin-polarised, 6 steps): 22 s on 4 vCPUs (AMD EPYC).", "r²SCAN relaxation, 4 runs (spin-polarised): from 10 s (10 atoms, 324 k-points, 6 steps) to 47 s (20 atoms, 512 k-points, 6 steps) on 16 vCPUs (AMD EPYC), summing to 86 s.", "r²SCAN single point with band energies (5 atoms, 2,048 k-points, bands at 313 k-points, spin-polarised): 14 s on 16 vCPUs (AMD EPYC).", "r²SCAN single point with density of states (5 atoms, 486 k-points, 3,888-point k-mesh for the density of states, spin-polarised): 17 s on 4 vCPUs (AMD EPYC).", "r²SCAN+SOC single point with density of states (5 atoms, 486 k-points, 3,888-point k-mesh for the density of states): 22 s on 16 vCPUs (AMD EPYC).", "Together these used 69 vCPU-minutes."]}}